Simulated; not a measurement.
{"formula": "Ce3Pd3Bi4", "space_group": "I-43d", "property": "relaxed structure and ground state", "method": {"name": "MS2", "program": "VASP 6.6.1", "in_general": "The crystal is relaxed with density functional theory in VASP, a plane-wave PAW code, using MS2, a meta-GGA functional, with spin. DFT starts from a learned potential's guess (PET-MAD or PET-OMat) where that lies near the starting structure, and from the starting structure too where the guess goes far. A few collinear magnetic orders are tried wherever a moment survives, and the relaxation keeps the starting symmetry unless such an order lowers it. All this is at 0 K, for perfectly ordered crystals, without zero-point energy, spin–orbit coupling, a Hubbard U or long-range dispersion forces. VASP gives the energies, forces and stresses, and our own optimiser moves the atoms and the cell, with the stress corrected for the finite cutoff. In our tests, runs on one structure settled in states up to 0.17 eV per atom apart, and volumes were up to 8% too small.", "caveats": ["Spin–orbit coupling, which is left out, may narrow or close this gap. In our tests on 266 insulators with bismuth, pooled over methods from PBE and r²SCAN to hybrids and G₀W₀, it took 0.45 eV off the gap in the median, and up to 1.7."]}, "notes": ["Ce's 4f electrons are in the valence. Functionals often place such levels poorly, and we haven't tested MS2 on them."], "structure": {"cell": {"a": 9.895}, "sites": [["Ce", "12a", 0.375, 0, 0.25], ["Pd", "12b", 0.875, 0, 0.25], ["Bi", "16c", 0.0864, 0.0864, 0.0864]], "relaxed_in": "MS2", "starting_structure": "a calculated one from the Materials Project", "before_relaxation": {"space_group": "I-43d", "cell": {"a": 10.017}, "sites": [["Ce", "12a", 0.375, 0, 0.25], ["Pd", "12b", 0.875, 0, 0.25], ["Bi", "16c", 0.0849, 0.0849, 0.0849]]}}, "values": {"volume_Å3_per_atom": 24.22, "density_g_per_cm3": 10.8, "formation_energy_eV_per_atom": -0.817, "band_gap_eV": 0.29, "least_direct_gap_eV": 0.31, "magnetic_order": "none"}, "notes_on_the_results": {"notes": ["Relaxed Ce₃Pd₃Bi₄: space group I-43d, 20 atoms in the primitive cell, 24.22 Å³ per atom, 10.80 g/cm³", "Neighbours: Ce has 4 Pd at 3.03 Å and 8 Bi (4 at 3.39 and 4 at 3.46 Å). Pd has 4 Bi at 2.78 Å and 4 Ce at 3.03 Å. Bi has 3 Pd at 2.78 Å and 6 Ce (3 at 3.39 and 3 at 3.46 Å). The shortest Bi–Bi distance is 3.66 Å.", "Formation energy: −0.817 eV per atom, from fcc Ce (space group Fm-3m), fcc Pd (space group Fm-3m, ferromagnetic in MS2, unlike the real metal) and rhombohedral Bi (space group R-3m).", "Magnetism: no moments survive from a start with parallel spins.", "Band gap (MS2): 0.29 eV, indirect, from H to P. The least direct gap is 0.31 eV, at a point near k = (0.9, 0, 0). Spin–orbit coupling, which is left out, may narrow or close this gap. In our tests on 266 insulators with bismuth, pooled over methods from PBE and r²SCAN to hybrids and G₀W₀, it took 0.45 eV off the gap in the median, and up to 1.7. Here k is in the reciprocal axes of the conventional cell."]}, "run_times": {"this_calculation": ["VASP, MS2 single point (20 atoms, 3×3×3 k-mesh, spin-polarised, light settings): 22 min on 4 vCPUs (AMD EPYC).", "VASP, MS2 single point (20 atoms, 4×4×4 k-mesh): 8.7 min on 16 vCPUs (AMD EPYC).", "The learned potential PET-OMat, finite-difference Hessian to precondition DFT's relaxation (20 atoms): 12 s on 4 vCPUs (AMD EPYC).", "VASP, MS2 relaxation (20 atoms, 3×3×3 k-mesh, 4 steps): 20 min on 16 vCPUs (AMD EPYC).", "VASP, MS2 single point with band energies (20 atoms, 4×4×4 k-mesh, bands at 80 k-points): 37 min on 16 vCPUs (Intel Xeon).", "Together these used 19 vCPU-hours."]}}